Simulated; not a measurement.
{"formula": "Ti6CoZn5", "space_group": "Immm", "property": "Bader charges", "method": {"name": "r²SCAN, with Bader's analysis of the density", "program": "our DFT code", "known_error": "In our tests on over 100 crystals, our DFT code's and VASP's mean charges of an element differed by 0.01 e in the median, and by about 0.3 e at most, in perchlorates, where our DFT code's match a calculation with all the electrons."}, "notes": ["A Bader charge is not an oxidation state: in a salt it's usually smaller, and in an alloy it also counts how the atoms share the space.", "Our own script averages the atoms' charges, and gives any maximum of the density on a bond between two like atoms of a non-metal or metalloid to those atoms.", "Electrons between the atoms, as in an electride, count as an atom's unless the density has a maximum there.", "The remaining notes are on the crystal's structure and ground state.", "r²SCAN puts the magnetic metals Cr, Fe and Co too low in energy beside many of their compounds, so one that has been made can seem unstable, most of all where that element is among its competing phases.", "r²SCAN can give a metal moments that are too large, or that the real one lacks, and can choose the wrong order."], "caution": "The crystal's structure or ground state is in some doubt; see the notes after the results.", "structure": {"cell": {"a": 4.395, "b": 6.238, "c": 13.138}, "sites": [["Ti", "4g", 0, 0.2388, 0], ["Ti", "8l", 0, 0.2562, 0.3374], ["Co", "2b", 0, 0.5, 0.5], ["Zn", "2c", 0.5, 0.5, 0], ["Zn", "4i", 0, 0, 0.17], ["Zn", "4j", 0.5, 0, 0.3333]], "relaxed_in": "r²SCAN", "starting_structure": "a calculated one from the Alexandria database"}, "values": {"mean_charges_e": {"Ti": 1.13, "Co": -1.37, "Zn": -1.09}, "mean_basin_volumes_Å3": {"Ti": 11.7, "Co": 18.4, "Zn": 18.3}}, "ground_state": {"method": "r²SCAN", "program": "our DFT code", "energy_above_hull_meV_per_atom": 41, "magnetic_order": "antiferromagnetic"}, "notes_on_the_results": {"notes": ["The remaining notes are on the crystal's structure and ground state.", "In its magnetic order, a distortion strains the crystal by up to 0.2% and shifts atoms by up to 0.03 Å, which is averaged out in the structure that is given."]}, "run_times": {"this_property": ["Our DFT code, r²SCAN single point with Bader charges (24 atoms, 288 k-points, spin-polarised): 2.2 min on 16 vCPUs (AMD EPYC)."]}}